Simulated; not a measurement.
{"material": "amorphous Ti₇₀Si₁₅Ge₉La₆ oxide", "nominal_atomic_percent": {"Ge": 3.03, "La": 2.02, "O": 66.33, "Si": 5.05, "Ti": 23.57}, "how_its_cells_were_made": "The learned potential PET-MAD-S 1.6 cooled 6 melts of about 99 atoms (starting temperature 2700 to 3300 K) at 60 to 72 K/ps, with its pressure corrected to DFT's, to 45% of their starting temperature, and then to 300 K in a few ps. VASP, in r²SCAN+rVV10 without spin, then relaxed each glass's atoms and volume at 0 K. Springs kept the hot anions from pairing. So fast a quench leaves more disorder than a real glass has, and the composition may really crystallise or unmix.", "cell": "Number 6 of 6. One cell's values scatter about the glass's.", "atoms_in_the_cell": {"Ge": 3, "La": 2, "O": 65, "Si": 5, "Ti": 23}, "structure": {"method": "A learned potential's quench, last relaxed in r²SCAN+rVV10 by our DFT code.", "cubic_cell_side_angstrom": 10.553, "positions_angstrom": {"Ge": [[0.72, 0.77, 6.16], [5.95, 10.04, 6.96], [3.11, 9.96, 7.79]], "La": [[5.8, 10.37, 10.36], [10.21, 7.5, 6.09]], "O": [[10.15, 9.38, 1.54], [7.38, 9.1, 7.61], [0.2, 9.87, 5.29], [8.94, 5.06, 6.41], [3.22, 2.23, 3.16], [10.09, 2.94, 1.44], [6.19, 7.14, 3.41], [9.85, 5.52, 1.95], [7.78, 9.81, 3.93], [0.16, 0.81, 10.05], [6.94, 0.63, 6.0], [8.06, 2.94, 4.97], [4.05, 4.11, 0.73], [4.08, 0.28, 6.52], [8.15, 7.34, 1.7], [10.12, 7.15, 10.55], [2.14, 8.46, 7.51], [1.67, 4.38, 1.92], [4.76, 5.41, 9.18], [0.54, 6.16, 7.96], [8.92, 4.37, 10.09], [8.31, 9.41, 10.05], [6.39, 5.01, 5.12], [6.67, 5.59, 0.65], [3.01, 3.26, 8.95], [2.42, 1.66, 0.7], [1.39, 8.79, 10.18], [4.24, 10.54, 3.84], [9.64, 0.98, 3.39], [10.41, 3.87, 3.89], [7.04, 1.49, 3.42], [6.03, 6.63, 7.15], [6.21, 2.78, 10.09], [8.25, 1.32, 0.65], [1.31, 6.44, 5.13], [9.75, 1.64, 6.08], [7.47, 3.56, 2.21], [5.69, 8.95, 5.52], [3.34, 0.34, 9.28], [3.4, 7.59, 9.59], [4.8, 9.08, 8.08], [5.23, 4.12, 2.77], [3.96, 6.87, 5.26], [5.19, 1.01, 1.74], [3.65, 9.61, 1.13], [6.07, 0.95, 8.28], [6.26, 9.19, 1.91], [6.57, 3.63, 7.59], [9.91, 8.08, 3.61], [8.41, 2.15, 8.67], [1.96, 1.6, 5.28], [1.71, 10.45, 2.88], [7.93, 7.29, 5.2], [1.59, 7.47, 1.98], [1.51, 0.51, 7.7], [8.07, 6.87, 8.97], [0.7, 3.65, 6.61], [2.15, 5.49, 9.71], [2.85, 5.18, 6.93], [4.29, 6.91, 1.54], [5.95, 7.91, 10.2], [5.11, 2.55, 5.04], [3.05, 4.64, 4.31], [0.58, 3.06, 9.16], [9.95, 8.7, 8.35]], "Si": [[2.74, 5.8, 5.42], [6.8, 2.38, 8.6], [3.51, 4.57, 9.82], [0.14, 4.19, 2.32], [8.35, 8.48, 8.72]], "Ti": [[8.25, 0.99, 4.93], [8.59, 6.04, 0.05], [10.23, 9.62, 10.25], [8.56, 2.03, 2.16], [7.13, 5.13, 6.77], [3.2, 0.67, 2.04], [6.38, 3.42, 4.09], [1.97, 1.64, 9.53], [0.08, 9.98, 3.3], [1.47, 4.53, 7.99], [6.08, 7.27, 1.52], [2.96, 7.99, 0.89], [10.37, 7.34, 1.85], [6.04, 3.94, 1.01], [5.94, 10.51, 3.11], [3.29, 3.97, 2.69], [5.71, 7.2, 5.27], [9.59, 2.59, 9.98], [5.08, 7.18, 8.81], [3.73, 1.37, 4.97], [7.96, 8.03, 3.57], [1.56, 7.4, 8.94], [9.79, 3.62, 5.58]]}}, "density": {"method": "The volume that VASP's r²SCAN+rVV10 gave after the learned potential's quench.", "known_error": "It was 4% from the measured density (root mean square) in 45 oxide glasses and dense films.", "g_per_cm3": 3.92}, "thermal_conductivity": {"method": "Calculated by the harmonic theory of Allen and Feldman, in r²SCAN+rVV10 without spin, by our plane-wave PAW DFT code. That relaxed the cell's atoms again at its volume, to 0.003 eV/Å, and found its force constants by perturbation theory, at 500 eV and Γ. They were interpolated to 4×4×4 wavevectors, with the long-ranged forces of the Born charges. A mode's diffusivity sums its couplings to the others by the heat flux, and we gave that sum's delta function a Gaussian's standard deviation of 1.3 meV, which is four spacings of the lower half of the modes. The modes have Bose–Einstein statistics, and the structure is frozen at every temperature. Anharmonicity, the long free paths of sound waves, any electrons' heat and a film's interfaces are left out.", "known_error": "It usually reads low, and it failed its check on films. For about 55 bulk oxide glasses at room temperature, it gave a median 0.8 of the measured value, and 0.65 to 1.1 for eight in ten. About a quarter of those were measured as diffusivities, which we multiplied by our own heat capacities. For 19 oxide and nitride films the median was 0.8 too, but that range was 0.5 to 1.6, and it predicted the changes between one laboratory's films no better than assuming none. In–Zn and In–Ga–Zn oxides read 0.45 to 0.75, and no oxide of Hf or Zr could be checked. Other temperatures are nearly unchecked, and the cold values can be much lower still, as Si₃N₄'s was at 100 K.", "cautions": ["Some of these results are doubtful; see the notes after them."], "at_300_k_w_per_m_k": 1.01, "along_x_y_and_z_at_300_k_w_per_m_k": [1.06, 0.97, 1.01], "by_temperature_w_per_m_k": {"100 K": 0.462, "150 K": 0.669, "200 K": 0.821, "250 K": 0.931, "300 K": 1.01, "400 K": 1.12, "500 K": 1.18, "600 K": 1.22}, "notes_on_the_results": {"cautions": ["In this cell, some interpolated modes away from Γ are imaginary, and are left out."]}}, "dielectric_response": {"method": "Perturbation theory in r²SCAN+rVV10 by our DFT code, on a shifted 2×2×2 mesh, with the ions' part from the harmonic modes at Γ. One soft mode can dominate that part in a cell.", "known_error": "These weren't themselves checked against measurements. In 356 oxide cells both constants were a median 2% above those of a method in VASP, whose static constant erred by about 25% against measured oxides. That one was 1.6 to 1.8 times too high for five of nine films with much La or Zr, and only 0.4 to 0.6 of the four highest measured constants, those of Nb₂O₅, SrTa₂O₆, LaLuO₃ and a bismuth borate.", "electronic_dielectric_constant": 4.58, "static_dielectric_constant": 19.0, "mean_born_charges_e": {"Ge": 4.38, "La": 4.39, "O": -2.4, "Si": 3.98, "Ti": 4.96}}, "run_times": ["r²SCAN+rVV10 relaxation, perturbation theory with a field and Allen–Feldman sums in our DFT code (98 atoms): 530 s on 16 vCPUs (AMD EPYC)."]}